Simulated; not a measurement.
{"formula": "Ca12Bi4PN3", "space_group": "Im-3m", "property": "refractive index and optical absorption", "method": {"name": "r²SCAN with spin–orbit coupling, by independent particles, with the shift that would give HSE06's gap without the coupling, and without excitons, local fields or phonons", "program": "dft", "known_error": "In our tests it missed 15 measured gaps of compounds of Tl, Pb or Bi by 0.4 eV on average, mostly too low, and eight refractive indices were 4% too high."}, "notes": ["Each transition is smeared by 0.1 eV, which limits how well an onset is placed.", "The remaining notes are on the crystal's structure and ground state.", "The ground state's two gaps alone don't show whether spin–orbit coupling has inverted the bands.", "Without spin–orbit coupling, the gap in r²SCAN+rVV10 of a compound of Pb, Bi or Po can be far wider than the real one, as it is in PbTe and Bi₂Te₃.", "With spin–orbit coupling a gap in r²SCAN+rVV10 is usually too narrow, unless the bands are inverted, so it needn't be nearer the real one than the gap without."], "caution": "Some of these results are doubtful; see the notes after them.", "values": {"refractive_index_at_long_wavelengths": 3.25, "electronic_permittivity": 10.6, "refractive_index_at_589_nm": 3.39, "abbe_number": null, "onset_of_direct_absorption_at_1_per_μm_eV": 0.62, "onset_above_band_gap_eV": 0.03, "onset_of_direct_absorption_at_10_per_μm_eV": 1.63, "direct_absorption_at_589_nm_per_μm": 15, "efficiency_of_an_ideal_solar_cell_0.5_μm_thick_by_direct_absorption_percent": 17.7}, "structure": {"cell": {"a": 9.985}, "sites": [["Ca", "12d", 0.25, 0, 0.5], ["Ca", "12e", 0.2666, 0, 0], ["Bi", "8c", 0.25, 0.25, 0.25], ["P", "2a", 0, 0, 0], ["N", "6b", 0, 0.5, 0.5]], "relaxed_in": "r²SCAN+rVV10", "starting_structure": "a calculated one from the Alexandria database"}, "ground_state": {"method": "r²SCAN+rVV10", "program": "dft", "energy_above_hull_meV_per_atom": 30, "magnetic_order": "none"}, "notes_on_the_results": {"notes": ["Every transition is moved up by 0.26 eV, which without the coupling would make the least direct gap 0.92 eV, as in HSE06. The coupling narrows r²SCAN's least direct gap by 0.34 eV, to 0.32 eV, which the shift makes 0.58 eV. It narrows r²SCAN's band gap by 0.34 eV, and the same change turns the 0.92 eV in HSE06 into 0.58 eV.", "Up to 8 eV, the mean ε₂, smoothed, has a peak of 15 at 4.3 eV.", "Light of 589 nm lies above the direct gap, so the index there is the real part of a complex one, which we haven't tested and which can change fast with the wavelength. The index rises by 0.0747 from 656 to 486 nm, for an Abbe number of 32.0, which doesn't count, since the crystal absorbs at or near those wavelengths.", "Sunlight (AM1.5G) offers 63.0 mA/cm² above the band gap of 0.58 eV, of which a film 500 nm thick on a mirror, with no reflection at its front, absorbs 60.9. With only the radiative loss of a perfect absorber with that gap, a film's efficiency would be 17.7%.", "Without the coupling, by the same functional and shift, absorption would reach 1 per μm at 0.95 eV, which is 0.03 eV above its band gap of 0.92 eV; at 589 nm the absorption would be 15 per μm and the index 3.45; a film's efficiency would be 29.1%."]}, "run_times": {"this_property": ["r²SCAN single point, 2 runs (20 atoms): 13 s (3×3×3 k-mesh) and 23 s (5×5×5 k-mesh) on 4 vCPUs (AMD EPYC).", "r²SCAN single point with band energies (20 atoms, 4×4×4 k-mesh, bands at 32 k-points): 12 s on 16 vCPUs (AMD EPYC).", "r²SCAN single point with band energies (20 atoms, 4×4×4 k-mesh, bands at 2 k-points): 20 s on 4 vCPUs (AMD EPYC).", "HSE06 single point (20 atoms, 32 k-points): 41 s on 16 vCPUs (AMD EPYC).", "r²SCAN+SOC single point with band energies (20 atoms, 32 k-points, with a search for the band edges over many further k-points): 26 s on 16 vCPUs (AMD EPYC).", "r²SCAN+SOC ground state and band symmetries (20 atoms, 4×4×4 k-mesh): 86 s on 16 vCPUs (AMD EPYC).", "r²SCAN+SOC single point with independent-particle optics (20 atoms, 4×4×4 k-mesh, 16×16×16 k-mesh for the optics, 302 empty bands): 52 min on 32 vCPUs (AMD EPYC).", "r²SCAN single point with independent-particle optics (20 atoms, 4×4×4 k-mesh, 16×16×16 k-mesh for the optics, 151 empty bands): 3.6 min on 16 vCPUs (AMD EPYC).", "r²SCAN single point with independent-particle optics (20 atoms, 4×4×4 k-mesh, 151 empty bands): 5.5 min on 4 vCPUs (AMD EPYC).", "Together these used 30 vCPU-hours."]}}